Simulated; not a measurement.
{"formula": "Ca3Cu3Ga8", "space_group": "C2/m", "property": "electric field gradients and quadrupole couplings", "method": {"name": "r²SCAN", "program": "dft", "known_error": "In our tests on 74 crystals, 83 quadrupole couplings of various elements lay typically 10% from the measured ones, and within 25% four times in five, though small ones can be far off."}, "notes": ["The gradients are for atoms at rest. Vzz is the tensor's principal value of largest size. A coupling is the size of eQVzz/h, for the isotope's tabulated quadrupole moment Q (Stone, IAEA, INDC(NDS)-0833, 2021). A site's number counts its element's sites in the structure's order."], "caution": "Some of these results are doubtful; see the notes after them.", "structure": {"cell": {"a": 15.639, "b": 4.244, "c": 9.378, "beta": 126.39}, "sites": [["Ca", "2a", 0, 0, 0], ["Ca", "4i", 0.295, 0, 0.2926], ["Cu", "2c", 0, 0, 0.5], ["Cu", "4i", 0.3465, 0, 0.9891], ["Ga", "4i", 0.1406, 0, 0.4268], ["Ga", "4i", 0.1482, 0, 0.8728], ["Ga", "4i", 0.344, 0, 0.7206], ["Ga", "4i", 0.4962, 0, 0.3128]], "relaxed_in": "r²SCAN", "starting_structure": "a calculated one from the Alexandria database"}, "values": {"sites": {"Ca1": {"Vzz_1e21_V_per_m2": -1.65, "asymmetry": 0.48, "isotope": "43Ca", "quadrupole_coupling_size_MHz": 1.63, "highest_NQR_line_MHz": 0.341}, "Ca2": {"Vzz_1e21_V_per_m2": -1.05, "asymmetry": 0.75, "isotope": "43Ca", "quadrupole_coupling_size_MHz": 1.04, "highest_NQR_line_MHz": 0.209}, "Cu1": {"Vzz_1e21_V_per_m2": -1.18, "asymmetry": 0.47, "Vzz_axis": "at 52° to its shortest bond (to Ga)", "isotope": "63Cu", "quadrupole_coupling_size_MHz": 6.27, "highest_NQR_line_MHz": 3.25}, "Cu2": {"Vzz_1e21_V_per_m2": 1.85, "asymmetry": 0.21, "Vzz_axis": "towards a neighbouring Ga", "isotope": "63Cu", "quadrupole_coupling_size_MHz": 9.86, "highest_NQR_line_MHz": 4.97}, "Ga1": {"Vzz_1e21_V_per_m2": -5.36, "asymmetry": 0.56, "isotope": "69Ga", "quadrupole_coupling_size_MHz": 22.1, "highest_NQR_line_MHz": 11.6}, "Ga2": {"Vzz_1e21_V_per_m2": 7.02, "asymmetry": 0.57, "isotope": "69Ga", "quadrupole_coupling_size_MHz": 29.0, "highest_NQR_line_MHz": 15.3}, "Ga3": {"Vzz_1e21_V_per_m2": 2.77, "asymmetry": 0.03, "isotope": "69Ga", "quadrupole_coupling_size_MHz": 11.4, "highest_NQR_line_MHz": 5.72}, "Ga4": {"Vzz_1e21_V_per_m2": -3.25, "asymmetry": 0.1, "isotope": "69Ga", "quadrupole_coupling_size_MHz": 13.4, "highest_NQR_line_MHz": 6.72}}}, "ground_state": {"method": "r²SCAN", "program": "dft", "energy_above_hull_meV_per_atom": 61, "magnetic_order": "none"}, "notes_on_the_results": {"notes": ["At Cu2, a coarser mesh of k-points changes the gradient by 8%.", "By Löwdin's projections, Cu1's d orbitals hold 9.70 electrons, and dxy + dx²−y² − (dxz + dyz)/2 − dz² is −0.02, with z along the axis of Vzz; Cu2's d orbitals hold 9.70 electrons, and dxy + dx²−y² − (dxz + dyz)/2 − dz² is −0.01, with z along the axis of Vzz. These counts move charge from anions to cations, so they compare only between sites with like neighbours, and to about 0.03 electron. A positive imbalance makes Vzz more positive, but uneven p orbitals, which aren't counted, often outweigh it.", "At Ca1, Ca2, Ga1, Ga2, Ga3 and Ga4, a coarser mesh of k-points may change the gradient by up to a quarter, or by 0.04 × 10²¹ V/m² where it is small.", "The remaining notes are on the crystal's structure and ground state.", "Another structure of this formula, one from Alexandria in space group Immm, lies 39 meV per atom below the crystal."]}, "run_times": {"this_property": ["r²SCAN single point with electric field gradients, 2 runs (14 atoms): 16 s (400 k-points) and 55 s (768 k-points) on 16 vCPUs.", "r²SCAN single point (14 atoms, 400 k-points): 44 s on 16 vCPUs (Intel Xeon).", "Together these used 31 vCPU-minutes."]}}